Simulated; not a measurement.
{"formula": "ThPu2C2", "space_group": "R-3m", "property": "Bader charges", "method": {"name": "r²SCAN, with Bader's analysis of the density", "program": "our DFT code", "known_error": "In our tests on over 100 crystals, our DFT code's and VASP's mean charges of an element differed by 0.01 e in the median, and by about 0.3 e at most, in perchlorates, where our DFT code's match a calculation with all the electrons."}, "notes": ["A Bader charge is not an oxidation state: in a salt it's usually smaller, and in an alloy it also counts how the atoms share the space.", "Our own script averages the atoms' charges, and gives any maximum of the density on a bond between two like atoms of a non-metal or metalloid to those atoms.", "Electrons between the atoms, as in an electride, count as an atom's unless the density has a maximum there.", "The values leave out spin–orbit coupling.", "The remaining notes are on the crystal's structure and ground state.", "A partly filled 5f shell has several states in r²SCAN, and a calculation can end in one that is up to 0.1 eV per atom above the lowest, with another gap and another ranking of the magnetic orders. In our tests, r²SCAN's volumes for metals with moments on plutonium ran from 6% too small to 10% too large.", "The ground state's moments on plutonium are the spins alone, without the orbital moments that spin–orbit coupling brings. The real moments on plutonium, and their order, may be quite different, and in many such metals they vanish.", "DFT can miss strong correlation in the 5f bands of plutonium, so the real states at the Fermi level may be quite different."], "caution": "The crystal's structure or ground state is in some doubt; see the notes after the results.", "values": {"mean_charges_e": {"Th": 1.82, "Pu": 1.0, "C": -1.91}, "mean_basin_volumes_Å3": {"Th": 20.7, "Pu": 28.9, "C": 15.1}}, "structure": {"cell": {"a": 3.608, "c": 28.944}, "sites": [["Th", "3a", 0, 0, 0], ["Pu", "6c", 0, 0, 0.2318], ["C", "6c", 0, 0, 0.3921]], "relaxed_in": "r²SCAN", "starting_structure": "a calculated one from the Open Quantum Materials Database"}, "ground_state": {"method": "r²SCAN", "program": "our DFT code", "energy_above_hull_meV_per_atom": 10, "magnetic_order": "antiferromagnetic"}, "notes_on_the_results": {"notes": ["The remaining notes are on the crystal's structure and ground state.", "The crystal's relaxation moved far from the starting structure.", "Only some starts reach its moments, and DFT often gives such a metal moments that the real one lacks, so this one's may not be real.", "Spin–orbit coupling takes the ground state's density of states at the Fermi level from 1.34 to 1.67 per eV per atom. So large a change may come from a sharp peak, and is then unreliable."]}, "run_times": {"this_property": ["Our DFT code, r²SCAN single point with Bader charges (10 atoms, 484 k-points, spin-polarised): 52 s on 16 vCPUs (Intel Xeon)."]}}